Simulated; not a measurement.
{"formula": "ZrHSeCl", "space_group": "R3m", "property": "band gap", "method": {"name": "HSE06, without phonons or spin–orbit coupling, but for the values that name the coupling", "program": "dft", "known_error": "In our tests on 150 semiconductors to which it gave 1 to 4 eV, HSE06 missed the measured gap by 0.3 eV on average, and was up to about 1 eV too narrow in ionic ones."}, "notes": ["HSE06's band edges were sought on its k-mesh, at points where the ground state's bands lie at or near their edges, and where its own levels pointed to a narrower gap. So a place that symmetry doesn't fix is usually taken from those bands, and is only rough.", "The change that spin–orbit coupling makes to the gap is from HSE06 made self-consistent with it.", "In our tests on 16 gaps under 4 eV, HSE06 with the coupling was 0.2 eV narrower than measured on average, and it can be 1 eV narrower in an ionic crystal.", "Coordinates of k are in the reciprocal axes of the conventional cell."], "structure": {"cell": {"a": 3.546, "c": 19.862}, "sites": [["Zr", "3a", 0, 0, 0], ["H", "3a", 0, 0, 0.3357], ["Se", "3a", 0, 0, 0.5786], ["Cl", "3a", 0, 0, 0.7551]], "relaxed_in": "r²SCAN+rVV10", "starting_structure": "a calculated one from the Alexandria database"}, "values": {"band_gap_eV": 2.63, "gap_type": "indirect", "valence_top_at": "near k = (0.08, 0.03, 1.39)", "conduction_bottom_at": "near k = (0.18, 0, 0.11)", "least_direct_gap_eV": 2.84, "least_direct_gap_at": "near k = (0.14, 0, 0.3)", "band_gap_with_spin_orbit_eV": 2.49, "valence_top_with_spin_orbit_at": "near k = (0.1, 0, 1.31)", "conduction_bottom_with_spin_orbit_at": "near k = (0.18, 0, 0.17)", "least_direct_gap_with_spin_orbit_eV": 2.7}, "ground_state": {"method": "r²SCAN+rVV10", "program": "dft", "energy_above_hull_meV_per_atom": 0, "band_gap_eV": 2.15, "magnetic_order": "none"}, "run_times": {"this_property": ["HSE06 single point with band energies (4 atoms, 196 k-points, bands at 5 k-points): 17 s on 16 vCPUs (Intel Xeon).", "r²SCAN+SOC single point with band energies (4 atoms, 100 k-points, with a search for the band edges over many further k-points): 8 s on 4 vCPUs (AMD EPYC).", "HSE06+SOC single point with band energies (4 atoms, 196 k-points, bands at 5 k-points): 1.9 min on 16 vCPUs (AMD EPYC).", "r²SCAN single point, 2 runs (4 atoms): 4 s (196 k-points) and 5 s (578 k-points) on 4 vCPUs (AMD EPYC).", "r²SCAN single point with band energies, 3 runs (4 atoms, 196 k-points): from 3 s (bands at 38 k-points) to 6 s (bands at 100 k-points) on 4 vCPUs (AMD EPYC), summing to 13 s.", "Together these used 37 vCPU-minutes."]}}